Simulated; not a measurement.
{"formula": "Cs2W3O9(TeO3)", "space_group": "P6_3", "property": "the elastic constants, and the bulk, shear and Young's moduli, in HSE06+D3", "method": {"name": "small strains in HSE06, starting from the crystal as relaxed in HSE06+D3", "program": "dft", "run_in": "HSE06+D3", "as_run": ["The DFT code strained the relaxed crystal in HSE06+D3. Its stresses are corrected for a coarse k-mesh by runs of r²SCAN+rVV10."], "by_quantity": ["bulk modulus: HSE06+D3, Hill's mean"], "in_general": "The crystal is relaxed in HSE06, with D3 dispersion if its ground state is in HSE06+D3 or has layers, chains or molecules, and strained slightly along each independent direction, in its magnetic order. Each cell's atoms are relaxed on a coarse k-mesh, and r²SCAN's change of stress on a fine one corrects for that, except in magnetic, correlated or nearly gapless insulators. The moduli are Hill's means at 0 K. The DFT code relaxes the crystal and each strained cell's atoms, and gives the stresses. Our own scripts combine them and fit the constants."}, "notes": ["The DFT code strained the relaxed crystal in HSE06+D3. Its stresses are corrected for a coarse k-mesh by runs of r²SCAN+rVV10."], "caution": "Some of these results are doubtful; see the notes after them.", "structure": {"cell": {"a": 7.292, "c": 12.287}, "sites": [["Cs", "2b", "1/3", "2/3", 0], ["Cs", "2b", "1/3", "2/3", 0.3587], ["W", "6c", 0.1466, 0.3382, 0.6649], ["Te", "2a", 0, 0, 0.4264], ["O", "6c", 0.0896, 0.5483, 0.6278], ["O", "6c", 0.1221, 0.2489, 0.1739], ["O", "6c", 0.127, 0.8663, 0.4995], ["O", "6c", 0.193, 0.386, 0.8032]], "relaxed_in": "HSE06+D3", "starting_structure": "a measured one from the Crystallography Open Database"}, "values": {"bulk_modulus_in_HSE06+D3_in_GPa": 61, "shear_modulus_in_HSE06+D3_in_GPa": 33, "Young's_modulus_in_HSE06+D3_in_GPa": 85}, "notes_on_the_results": {"notes": ["Elastic constants in GPa (atoms relaxed under strains of about 1%, x along a and y in the plane of a and b): C₁₁ = 168, C₁₂ = 68.2, C₁₃ = 31.9, C₃₃ = 54.4, C₄₄ = 23.5.", "A polycrystal, by Hill's mean: bulk modulus 61.2 GPa, shear modulus 33.4 GPa, Young's modulus 84.7 GPa, Poisson's ratio 0.27. The crystal is so anisotropic that the mean is only a rough guide, since Reuss's and Voigt's bounds put the bulk modulus between 49.7 and 72.7 GPa.", "Held at the hybrid's lattice and not its own, and with its atoms relaxed, r²SCAN+rVV10 gives a bulk modulus of 67.6 GPa and a shear modulus of 36.2 GPa."]}, "run_times": {"this_calculation": ["r²SCAN+rVV10 relaxation in a fixed cell for the elastic constants, 5 runs (36 atoms, 48 k-points): from 34 s (6 steps) to 3.1 min (8 steps) on 16 vCPUs, summing to 7.5 min.", "HSE06+D3 relaxation in a fixed cell for the elastic constants, 4 runs (36 atoms, 4 k-points): from 18 s (4 steps) to 47 s (5 steps) on 16 vCPUs, summing to 1.9 min.", "r²SCAN+rVV10 single point for the elastic constants, 4 runs (36 atoms, 4 k-points): 21 to 31 s each on 4 vCPUs (Intel Xeon), summing to 1.8 min.", "r²SCAN+rVV10 single point for the elastic constants, 4 runs (36 atoms, 48 k-points): 9 to 62 s each on 16 vCPUs, summing to 2.2 min.", "Together these used 3.2 vCPU-hours."]}}